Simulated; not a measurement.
{"formula": "C18H16Cl2N2O10", "space_group": "P-1", "property": "effective masses", "method": {"name": "r²SCAN+rVV10 without spin–orbit coupling or phonons, as the bare bands' conductivity masses, averaged over each edge's carriers at 300 K", "program": "The DFT code and BoltzTraP2 26.3.1"}, "notes": ["A carrier's mass is the harmonic mean over directions.", "The distance to the next band is the least at one k-point, among the states within 0.1 eV of the edge.", "A density-of-states mass gives the effective density of states at 300 K, and can lie under the conductivity mass where a band isn't parabolic.", "Values are capped at 50 mₑ. A heavier mass is only rough, and the interpolation's noise can make it far too light.", "Coordinates of k are in the reciprocal axes of the conventional cell."], "caution": "Some of these results are doubtful; see the notes after them.", "values": {"electron_mass_mₑ": 6.1, "electron_masses_by_direction_mₑ": {"at 12° from a": 3.3, "at 16° from [110]": 6.2, "at 5° from the normal to the ab plane": 48}, "electron_density_of_states_mass_mₑ": 5.6, "effective_density_of_conduction_states_at_300_K_per_cm3": 3.4e+20, "conduction_bottom_at": "Γ", "distance_to_the_next_conduction_band_eV": 0.22, "hole_mass_mₑ": "over 50", "hole_masses_by_direction_mₑ": {"at 10° from [1−10]": "over 50", "at 12° from [11−1]": "over 50", "at 12° from [111]": "over 50"}, "hole_density_of_states_mass_mₑ": 21, "effective_density_of_valence_states_at_300_K_per_cm3": 2.4e+21, "valence_top_at": "zone-boundary point k = (0.5, 0, 0)", "distance_to_the_next_valence_band_eV": 0.73}, "structure": {"cell": {"a": 6.745, "b": 8.215, "c": 9.551, "alpha": 106.21, "beta": 93.14, "gamma": 108.78}, "sites": [["C", "2i", 0.0281, 0.1748, 0.4978], ["C", "2i", 0.0507, 0.0304, 0.3681], ["C", "2i", 0.2065, 0.4728, 0.9262], ["C", "2i", 0.254, 0.4347, 0.0538], ["C", "2i", 0.2529, 0.6527, 0.9352], ["C", "2i", 0.3394, 0.7942, 0.0655], ["C", "2i", 0.3453, 0.5737, 0.188], ["C", "2i", 0.3848, 0.7528, 0.1915], ["C", "2i", 0.4097, 0.5404, 0.3256], ["H", "2i", -0.001, 0.9525, 0.7357], ["H", "2i", 0.1343, 0.3093, 0.5033], ["H", "2i", 0.135, 0.826, 0.5119], ["H", "2i", 0.1371, 0.3648, 0.8223], ["H", "2i", 0.2168, 0.0375, 0.3746], ["H", "2i", 0.3723, 0.9327, 0.0682], ["H", "2i", 0.4617, 0.6355, 0.5349], ["H", "2i", 0.4571, 0.8602, 0.2946], ["O", "2i", 0.0822, 0.145, 0.6331], ["O", "2i", 0.0772, 0.5732, 0.6983], ["O", "2i", 0.2957, 0.8486, 0.798], ["O", "2i", 0.4126, 0.6655, 0.4466], ["O", "2i", 0.4608, 0.409, 0.3238], ["N", "2i", 0.2052, 0.6942, 0.8004], ["Cl", "2i", 0.1833, 0.2078, 0.0396]], "relaxed_in": "r²SCAN+rVV10", "starting_structure": "a measured one from the Crystallography Open Database"}, "ground_state": {"method": "r²SCAN+rVV10", "program": "dft", "energy_above_hull_meV_per_atom": 385, "magnetic_order": "none"}, "notes_on_the_results": {"notes": ["Holes, whose edge lies at the zone-boundary point k = (0.5, 0, 0): 120 mₑ at 10° from [1−10], 170 at 12° from [11−1] and 210 at 12° from [111], with a harmonic mean of 160. Their density-of-states mass, with all bands and valleys, is 21.0 mₑ. At the edge's own wavevector, the next band lies 1.02 eV lower. Among the states within 0.1 eV of the edge, that vertical distance falls to about 0.73 eV.", "The gap of these bands, 1.64 eV, is well under HSE06's with spin–orbit coupling, 2.81, so their edges may be other states than the real ones, or have other shapes.", "The remaining notes are on the crystal's structure and ground state.", "Its volume ends 6% smaller than in the measured structure from which it began. The calculation leaves out thermal and zero-point expansion.", "In our tests on crystals of molecules, so narrow a gap in r²SCAN+rVV10 was typically 25 to 40% narrower than HSE06's, which may itself be too narrow."], "on_the_method": {"known_error": "We have no test on crystals of molecules or on bands as narrow as its electrons' and holes', whose masses depend strongly on the functional, and whose real carriers often hop as small polarons."}}, "run_times": {"this_property": ["r²SCAN+rVV10 single point with band energies, 5 runs (48 atoms, 24 k-points): from 8 s (bands at 1 k-point) to 31 s (bands at 320 k-points) on 16 vCPUs, summing to 2.0 min.", "BoltzTraP2, band interpolation and Boltzmann transport (48 atoms, 3 bands, 325 irreducible k-points): 3 s on 4 vCPUs (Intel Xeon).", "Together these used 32 vCPU-minutes."]}}